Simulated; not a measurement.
{"formula": "Cu2Sc2Ge4O13", "space_group": "P2_1/m", "property": "infrared spectrum", "method": {"name": "r²SCAN, from the harmonic vibrations at Γ and the Born charges, with those charges from Berry phases, and with the electronic permittivity in HSE06", "program": "dft", "known_error": "In our tests of r²SCAN on 200 measured infrared and Raman lines of 41 crystals, half of the frequencies were within 1.6% and nine in ten within 7%, soft ones worst, but no intensity was compared with a measurement; none of those tests was on a magnet."}, "notes": ["In our tests HSE06's electronic permittivity was 5% below the measured one in MnO, and 7 to 25% below PBEsol+U's in four oxides.", "By symmetry, the optical modes are 36Ag + 27Bg, seen in Raman spectra alone; and 26Au + 34Bu, seen in infrared spectra alone.", "Only a few kinds of bond are examined in naming a mode's motion, so it may also stretch others.", "The lines are at their harmonic, transverse frequencies. Stability away from Γ wasn't calculated. Intensities are areas, averaged over directions and for a mole of the formula as it's written. A relative one has the largest as 100, and is null where symmetry forbids the line. Brackets give the direction of the field that is absorbed. Only the main shares of the kinetic energy are given.", "The remaining notes are on the crystal's structure and ground state.", "r²SCAN can choose the wrong magnetic order, or give one to a crystal that really has none."], "caution": "The crystal's structure or ground state is in some doubt; see the notes after the results.", "values": {"infrared_active_lines": 60, "strongest_line_cm-1": 477, "its_intensity_km_per_mol": 2521, "total_intensity_km_per_mol": 14666, "highest_polar_longitudinal_frequency_cm-1": 1020, "lines": [{"frequency_cm-1": 45, "symmetry": "Au (∥ b)", "relative_intensity": 0, "raman_active": false, "kinetic_energy": "Cu 60%, O 31%"}, {"frequency_cm-1": 79, "symmetry": "Bg", "relative_intensity": null, "raman_active": true, "kinetic_energy": "Cu 49%, O 27%, Ge 20%"}, {"frequency_cm-1": 82, "symmetry": "Ag", "relative_intensity": null, "raman_active": true, "kinetic_energy": "Ge 34%, O 29%, Cu 27%"}, {"frequency_cm-1": 87, "symmetry": "Au (∥ b)", "relative_intensity": 0, "raman_active": false, "kinetic_energy": "Ge 38%, O 34%, Cu 16%", "motion": "bends Ge₄O₁₃ groups"}, {"frequency_cm-1": 94, "symmetry": "Bu (⊥ b)", "relative_intensity": 0, "raman_active": false, "kinetic_energy": "Cu 36%, O 27%, Ge 23%"}, {"frequency_cm-1": 95, "symmetry": "Bg", "relative_intensity": null, "raman_active": true, "kinetic_energy": "O 56%, Ge 22%, Cu 20%"}, {"frequency_cm-1": 102, "symmetry": "Bg", "relative_intensity": null, "raman_active": true, "kinetic_energy": "O 66%, Ge 30%", "motion": "bends Ge₄O₁₃ groups"}, {"frequency_cm-1": 105, "symmetry": "Au (∥ b)", "relative_intensity": 0, "raman_active": false, "kinetic_energy": "O 54%, Cu 35%", "motion": "bends Ge₄O₁₃ groups"}, {"frequency_cm-1": 113, "symmetry": "Ag", "relative_intensity": null, "raman_active": true, "kinetic_energy": "Ge 61%, Cu 22%, O 15%", "motion": "shifts Ge₄O₁₃ groups"}, {"frequency_cm-1": 121, "symmetry": "Bu (⊥ b)", "relative_intensity": 0, "raman_active": false, "kinetic_energy": "Cu 55%, O 22%, Ge 19%"}, {"frequency_cm-1": 122, "symmetry": "Ag", "relative_intensity": null, "raman_active": true, "kinetic_energy": "Cu 54%, Ge 31%"}, {"frequency_cm-1": 126, "symmetry": "Bg", "relative_intensity": null, "raman_active": true, "kinetic_energy": "O 32%, Ge 25%, Sc 23%"}, {"frequency_cm-1": 128, "symmetry": "Au (∥ b)", "relative_intensity": 1, "raman_active": false, "kinetic_energy": "O 61%, Ge 20%", "motion": "bends Ge₄O₁₃ groups"}, {"frequency_cm-1": 137, "symmetry": "Au (∥ b)", "relative_intensity": 0, "raman_active": false, "kinetic_energy": "O 52%, Ge 36%", "motion": "bends Ge₄O₁₃ groups"}, {"frequency_cm-1": 139, "symmetry": "Bu (⊥ b)", "relative_intensity": 0, "raman_active": false, "kinetic_energy": "O 49%, Ge 42%", "motion": "bends Ge₄O₁₃ groups"}, {"frequency_cm-1": 141, "symmetry": "Ag", "relative_intensity": null, "raman_active": true, "kinetic_energy": "O 49%, Ge 39%", "motion": "bends Ge₄O₁₃ groups"}, {"frequency_cm-1": 144, "symmetry": "Bg", "relative_intensity": null, "raman_active": true, "kinetic_energy": "O 49%, Ge 46%"}, {"frequency_cm-1": 151, "symmetry": "Ag", "relative_intensity": null, "raman_active": true, "kinetic_energy": "Ge 49%, O 31%, Sc 16%"}, {"frequency_cm-1": 154, "symmetry": "Bu (⊥ b)", "relative_intensity": 0, "raman_active": false, "kinetic_energy": "Ge 61%, O 24%"}, {"frequency_cm-1": 156, "symmetry": "Bg", "relative_intensity": null, "raman_active": true, "kinetic_energy": "O 53%, Ge 31%"}, {"frequency_cm-1": 157, "symmetry": "Au (∥ b)", "relative_intensity": 0, "raman_active": false, "kinetic_energy": "O 48%, Ge 24%, Cu 16%"}, {"frequency_cm-1": 167, "symmetry": "Bu (⊥ b)", "relative_intensity": 2, "raman_active": false, "kinetic_energy": "Ge 45%, Cu 29%, O 21%"}, {"frequency_cm-1": 169, "symmetry": "Ag", "relative_intensity": null, "raman_active": true, "kinetic_energy": "Ge 59%, O 28%", "motion": "bends Ge₄O₁₃ groups"}, {"frequency_cm-1": 172, "symmetry": "Bg", "relative_intensity": null, "raman_active": true, "kinetic_energy": "O 55%, Cu 17%, Sc 17%"}, {"frequency_cm-1": 176, "symmetry": "Au (∥ b)", "relative_intensity": 0, "raman_active": false, "kinetic_energy": "Sc 44%, O 41%"}, {"frequency_cm-1": 189, "symmetry": "Ag", "relative_intensity": null, "raman_active": true, "kinetic_energy": "Ge 36%, Cu 32%, O 22%"}, {"frequency_cm-1": 193, "symmetry": "Au (∥ b)", "relative_intensity": 0, "raman_active": false, "kinetic_energy": "O 64%, Sc 26%", "motion": "bends Ge₄O₁₃ groups"}, {"frequency_cm-1": 194, "symmetry": "Bg", "relative_intensity": null, "raman_active": true, "kinetic_energy": "Cu 46%, O 32%, Sc 20%"}, {"frequency_cm-1": 194, "symmetry": "Bu (⊥ b)", "relative_intensity": 0, "raman_active": false, "kinetic_energy": "Ge 58%, O 33%", "motion": "bends Ge₄O₁₃ groups"}, {"frequency_cm-1": 196, "symmetry": "Bg", "relative_intensity": null, "raman_active": true, "kinetic_energy": "O 51%, Cu 29%, Sc 17%"}, {"frequency_cm-1": 198, "symmetry": "Bu (⊥ b)", "relative_intensity": 0, "raman_active": false, "kinetic_energy": "O 42%, Ge 40%", "motion": "bends Ge₄O₁₃ groups"}, {"frequency_cm-1": 200, "symmetry": "Ag", "relative_intensity": null, "raman_active": true, "kinetic_energy": "Ge 54%, O 31%", "motion": "bends Ge₄O₁₃ groups"}, {"frequency_cm-1": 204, "symmetry": "Ag", "relative_intensity": null, "raman_active": true, "kinetic_energy": "Ge 45%, O 37%"}, {"frequency_cm-1": 209, "symmetry": "Au (∥ b)", "relative_intensity": 0, "raman_active": false, "kinetic_energy": "O 60%, Cu 22%"}, {"frequency_cm-1": 223, "symmetry": "Au (∥ b)", "relative_intensity": 6, "raman_active": false, "kinetic_energy": "O 70%, Cu 16%", "motion": "bends Ge₄O₁₃ groups"}, {"frequency_cm-1": 231, "symmetry": "Bg", "relative_intensity": null, "raman_active": true, "kinetic_energy": "O 62%, Sc 26%", "motion": "bends Ge₄O₁₃ groups"}, {"frequency_cm-1": 232, "symmetry": "Bu (⊥ b)", "relative_intensity": 14, "raman_active": false, "kinetic_energy": "O 52%, Ge 31%", "motion": "bends Ge₄O₁₃ groups"}, {"frequency_cm-1": 237, "symmetry": "Bg", "relative_intensity": null, "raman_active": true, "kinetic_energy": "O 39%, Sc 28%, Cu 17%"}, {"frequency_cm-1": 238, "symmetry": "Bg", "relative_intensity": null, "raman_active": true, "kinetic_energy": "O 55%, Sc 24%, Cu 18%"}, {"frequency_cm-1": 242, "symmetry": "Au (∥ b)", "relative_intensity": 2, "raman_active": false, "kinetic_energy": "O 67%, Cu 27%", "motion": "bends Ge₄O₁₃ groups"}, {"frequency_cm-1": 246, "symmetry": "Ag", "relative_intensity": null, "raman_active": true, "kinetic_energy": "O 62%, Ge 28%", "motion": "bends Ge₄O₁₃ groups"}, {"frequency_cm-1": 249, "symmetry": "Bg", "relative_intensity": null, "raman_active": true, "kinetic_energy": "O 49%, Sc 40%"}, {"frequency_cm-1": 253, "symmetry": "Bu (⊥ b)", "relative_intensity": 0, "raman_active": false, "kinetic_energy": "Ge 36%, O 34%, Cu 18%", "motion": "bends Ge₄O₁₃ groups"}, {"frequency_cm-1": 254, "symmetry": "Au (∥ b)", "relative_intensity": 7, "raman_active": false, "kinetic_energy": "O 60%, Sc 24%", "motion": "bends Ge₄O₁₃ groups"}, {"frequency_cm-1": 259, "symmetry": "Ag", "relative_intensity": null, "raman_active": true, "kinetic_energy": "Cu 43%, O 34%"}, {"frequency_cm-1": 265, "symmetry": "Bu (⊥ b)", "relative_intensity": 3, "raman_active": false, "kinetic_energy": "O 60%, Ge 19%, Cu 16%", "motion": "bends Ge₄O₁₃ groups"}, {"frequency_cm-1": 271, "symmetry": "Ag", "relative_intensity": null, "raman_active": true, "kinetic_energy": "Sc 30%, Ge 30%, O 29%"}, {"frequency_cm-1": 274, "symmetry": "Bu (⊥ b)", "relative_intensity": 2, "raman_active": false, "kinetic_energy": "O 63%, Ge 24%", "motion": "bends Ge₄O₁₃ groups"}, {"frequency_cm-1": 284, "symmetry": "Au (∥ b)", "relative_intensity": 5, "raman_active": false, "kinetic_energy": "O 37%, Sc 37%, Ge 26%"}, {"frequency_cm-1": 284, "symmetry": "Ag", "relative_intensity": null, "raman_active": true, "kinetic_energy": "O 87%", "motion": "bends Ge₄O₁₃ groups"}, {"frequency_cm-1": 287, "symmetry": "Ag", "relative_intensity": null, "raman_active": true, "kinetic_energy": "O 64%, Ge 32%", "motion": "bends Ge₄O₁₃ groups"}, {"frequency_cm-1": 294, "symmetry": "Bu (⊥ b)", "relative_intensity": 12, "raman_active": false, "kinetic_energy": "O 62%, Cu 19%", "motion": "bends Ge₄O₁₃ groups"}, {"frequency_cm-1": 300, "symmetry": "Ag", "relative_intensity": null, "raman_active": true, "kinetic_energy": "O 75%, Sc 15%", "motion": "bends Ge₄O₁₃ groups"}, {"frequency_cm-1": 303, "symmetry": "Bu (⊥ b)", "relative_intensity": 0, "raman_active": false, "kinetic_energy": "O 44%, Ge 41%", "motion": "bends Ge₄O₁₃ groups"}, {"frequency_cm-1": 312, "symmetry": "Ag", "relative_intensity": null, "raman_active": true, "kinetic_energy": "O 85%", "motion": "bends Ge₄O₁₃ groups"}, {"frequency_cm-1": 317, "symmetry": "Bu (⊥ b)", "relative_intensity": 16, "raman_active": false, "kinetic_energy": "O 48%, Sc 37%"}, {"frequency_cm-1": 324, "symmetry": "Bg", "relative_intensity": null, "raman_active": true, "kinetic_energy": "O 38%, Ge 33%", "motion": "bends Ge₄O₁₃ groups"}, {"frequency_cm-1": 326, "symmetry": "Bu (⊥ b)", "relative_intensity": 2, "raman_active": false, "kinetic_energy": "O 77%", "motion": "bends Ge₄O₁₃ groups"}, {"frequency_cm-1": 328, "symmetry": "Au (∥ b)", "relative_intensity": 2, "raman_active": false, "kinetic_energy": "Sc 39%, O 31%, Ge 30%"}, {"frequency_cm-1": 332, "symmetry": "Ag", "relative_intensity": null, "raman_active": true, "kinetic_energy": "Ge 35%, O 32%, Sc 23%", "motion": "bends Ge₄O₁₃ groups"}, {"frequency_cm-1": 333, "symmetry": "Bg", "relative_intensity": null, "raman_active": true, "kinetic_energy": "O 61%, Ge 24%", "motion": "bends Ge₄O₁₃ groups"}, {"frequency_cm-1": 338, "symmetry": "Ag", "relative_intensity": null, "raman_active": true, "kinetic_energy": "O 77%", "motion": "bends Ge₄O₁₃ groups"}, {"frequency_cm-1": 348, "symmetry": "Bu (⊥ b)", "relative_intensity": 7, "raman_active": false, "kinetic_energy": "O 90%", "motion": "bends Ge₄O₁₃ groups"}, {"frequency_cm-1": 351, "symmetry": "Au (∥ b)", "relative_intensity": 11, "raman_active": false, "kinetic_energy": "O 55%, Ge 30%", "motion": "bends Ge₄O₁₃ groups"}, {"frequency_cm-1": 353, "symmetry": "Bg", "relative_intensity": null, "raman_active": true, "kinetic_energy": "O 67%, Ge 29%", "motion": "bends Ge₄O₁₃ groups"}, {"frequency_cm-1": 354, "symmetry": "Au (∥ b)", "relative_intensity": 0, "raman_active": false, "kinetic_energy": "O 40%, Ge 27%, Cu 25%"}, {"frequency_cm-1": 357, "symmetry": "Bu (⊥ b)", "relative_intensity": 10, "raman_active": false, "kinetic_energy": "Sc 43%, O 30%, Ge 26%"}, {"frequency_cm-1": 363, "symmetry": "Ag", "relative_intensity": null, "raman_active": true, "kinetic_energy": "Sc 38%, O 25%, Cu 22%"}, {"frequency_cm-1": 370, "symmetry": "Bg", "relative_intensity": null, "raman_active": true, "kinetic_energy": "O 72%", "motion": "bends Ge₄O₁₃ groups"}, {"frequency_cm-1": 370, "symmetry": "Bu (⊥ b)", "relative_intensity": 7, "raman_active": false, "kinetic_energy": "Sc 68%, O 19%"}, {"frequency_cm-1": 379, "symmetry": "Ag", "relative_intensity": null, "raman_active": true, "kinetic_energy": "Sc 58%, O 25%"}, {"frequency_cm-1": 381, "symmetry": "Bg", "relative_intensity": null, "raman_active": true, "kinetic_energy": "O 77%", "motion": "bends Ge₄O₁₃ groups"}, {"frequency_cm-1": 393, "symmetry": "Au (∥ b)", "relative_intensity": 33, "raman_active": false, "kinetic_energy": "O 83%", "motion": "bends Ge₄O₁₃ groups"}, {"frequency_cm-1": 403, "symmetry": "Au (∥ b)", "relative_intensity": 1, "raman_active": false, "kinetic_energy": "O 91%", "motion": "bends Ge₄O₁₃ groups"}, {"frequency_cm-1": 412, "symmetry": "Ag", "relative_intensity": null, "raman_active": true, "kinetic_energy": "O 79%", "motion": "bends Ge₄O₁₃ groups"}, {"frequency_cm-1": 415, "symmetry": "Au (∥ b)", "relative_intensity": 8, "raman_active": false, "kinetic_energy": "O 84%", "motion": "bends Ge₄O₁₃ groups"}, {"frequency_cm-1": 415, "symmetry": "Bu (⊥ b)", "relative_intensity": 2, "raman_active": false, "kinetic_energy": "O 65%, Ge 29%", "motion": "stretches Ge–O"}, {"frequency_cm-1": 426, "symmetry": "Ag", "relative_intensity": null, "raman_active": true, "kinetic_energy": "O 60%, Ge 27%"}, {"frequency_cm-1": 428, "symmetry": "Bg", "relative_intensity": null, "raman_active": true, "kinetic_energy": "O 63%, Sc 15%", "motion": "bends Ge₄O₁₃ groups"}, {"frequency_cm-1": 446, "symmetry": "Bu (⊥ b)", "relative_intensity": 29, "raman_active": false, "kinetic_energy": "O 66%, Ge 25%", "motion": "bends Ge₄O₁₃ groups"}, {"frequency_cm-1": 448, "symmetry": "Bg", "relative_intensity": null, "raman_active": true, "kinetic_energy": "O 92%", "motion": "bends Ge₄O₁₃ groups"}, {"frequency_cm-1": 467, "symmetry": "Au (∥ b)", "relative_intensity": 0, "raman_active": false, "kinetic_energy": "O 83%", "motion": "bends Ge₄O₁₃ groups"}, {"frequency_cm-1": 473, "symmetry": "Bg", "relative_intensity": null, "raman_active": true, "kinetic_energy": "O 88%", "motion": "bends Ge₄O₁₃ groups"}, {"frequency_cm-1": 477, "symmetry": "Bu (⊥ b)", "relative_intensity": 100, "raman_active": false, "kinetic_energy": "O 80%", "motion": "bends Ge₄O₁₃ groups"}, {"frequency_cm-1": 482, "symmetry": "Bg", "relative_intensity": null, "raman_active": true, "kinetic_energy": "O 86%", "motion": "bends Ge₄O₁₃ groups"}, {"frequency_cm-1": 486, "symmetry": "Ag", "relative_intensity": null, "raman_active": true, "kinetic_energy": "O 80%, Ge 17%", "motion": "bends Ge₄O₁₃ groups"}, {"frequency_cm-1": 514, "symmetry": "Ag", "relative_intensity": null, "raman_active": true, "kinetic_energy": "O 82%", "motion": "bends Ge₄O₁₃ groups"}, {"frequency_cm-1": 528, "symmetry": "Au (∥ b)", "relative_intensity": 0, "raman_active": false, "kinetic_energy": "O 90%", "motion": "bends Ge₄O₁₃ groups"}, {"frequency_cm-1": 550, "symmetry": "Bg", "relative_intensity": null, "raman_active": true, "kinetic_energy": "O 83%", "motion": "bends Ge₄O₁₃ groups"}, {"frequency_cm-1": 554, "symmetry": "Bu (⊥ b)", "relative_intensity": 3, "raman_active": false, "kinetic_energy": "O 88%", "motion": "bends Ge₄O₁₃ groups"}, {"frequency_cm-1": 557, "symmetry": "Au (∥ b)", "relative_intensity": 9, "raman_active": false, "kinetic_energy": "O 90%", "motion": "bends Ge₄O₁₃ groups"}, {"frequency_cm-1": 568, "symmetry": "Ag", "relative_intensity": null, "raman_active": true, "kinetic_energy": "O 80%", "motion": "bends Ge₄O₁₃ groups"}, {"frequency_cm-1": 577, "symmetry": "Bu (⊥ b)", "relative_intensity": 5, "raman_active": false, "kinetic_energy": "O 78%", "motion": "bends Ge₄O₁₃ groups"}, {"frequency_cm-1": 594, "symmetry": "Ag", "relative_intensity": null, "raman_active": true, "kinetic_energy": "O 74%, Ge 26%", "motion": "stretches Ge–O"}, {"frequency_cm-1": 595, "symmetry": "Bu (⊥ b)", "relative_intensity": 4, "raman_active": false, "kinetic_energy": "O 74%, Ge 23%", "motion": "stretches Ge–O"}, {"frequency_cm-1": 602, "symmetry": "Ag", "relative_intensity": null, "raman_active": true, "kinetic_energy": "O 79%, Ge 21%", "motion": "stretches Ge–O symmetrically"}, {"frequency_cm-1": 607, "symmetry": "Bu (⊥ b)", "relative_intensity": 10, "raman_active": false, "kinetic_energy": "O 78%, Ge 20%", "motion": "stretches Ge–O symmetrically"}, {"frequency_cm-1": 712, "symmetry": "Au (∥ b)", "relative_intensity": 16, "raman_active": false, "kinetic_energy": "O 85%", "motion": "stretches Ge–O antisymmetrically"}, {"frequency_cm-1": 717, "symmetry": "Bg", "relative_intensity": null, "raman_active": true, "kinetic_energy": "O 85%", "motion": "stretches Ge–O antisymmetrically"}, {"frequency_cm-1": 723, "symmetry": "Bu (⊥ b)", "relative_intensity": 75, "raman_active": false, "kinetic_energy": "O 85%", "motion": "stretches Ge–O"}, {"frequency_cm-1": 733, "symmetry": "Au (∥ b)", "relative_intensity": 16, "raman_active": false, "kinetic_energy": "O 85%", "motion": "stretches Ge–O antisymmetrically"}, {"frequency_cm-1": 736, "symmetry": "Bu (⊥ b)", "relative_intensity": 23, "raman_active": false, "kinetic_energy": "O 89%", "motion": "stretches Ge–O"}, {"frequency_cm-1": 738, "symmetry": "Au (∥ b)", "relative_intensity": 64, "raman_active": false, "kinetic_energy": "O 85%", "motion": "stretches Ge–O antisymmetrically"}, {"frequency_cm-1": 743, "symmetry": "Ag", "relative_intensity": null, "raman_active": true, "kinetic_energy": "O 88%", "motion": "stretches Ge–O"}, {"frequency_cm-1": 751, "symmetry": "Ag", "relative_intensity": null, "raman_active": true, "kinetic_energy": "O 86%", "motion": "stretches Ge–O antisymmetrically"}, {"frequency_cm-1": 768, "symmetry": "Bu (⊥ b)", "relative_intensity": 28, "raman_active": false, "kinetic_energy": "O 92%", "motion": "stretches Ge–O"}, {"frequency_cm-1": 782, "symmetry": "Bg", "relative_intensity": null, "raman_active": true, "kinetic_energy": "O 88%", "motion": "stretches Ge–O antisymmetrically"}, {"frequency_cm-1": 786, "symmetry": "Bu (⊥ b)", "relative_intensity": 1, "raman_active": false, "kinetic_energy": "O 90%", "motion": "stretches Ge–O"}, {"frequency_cm-1": 787, "symmetry": "Ag", "relative_intensity": null, "raman_active": true, "kinetic_energy": "O 91%", "motion": "stretches Ge–O"}, {"frequency_cm-1": 789, "symmetry": "Ag", "relative_intensity": null, "raman_active": true, "kinetic_energy": "O 90%", "motion": "stretches Ge–O"}, {"frequency_cm-1": 798, "symmetry": "Au (∥ b)", "relative_intensity": 2, "raman_active": false, "kinetic_energy": "O 87%", "motion": "stretches Ge–O antisymmetrically"}, {"frequency_cm-1": 808, "symmetry": "Bu (⊥ b)", "relative_intensity": 7, "raman_active": false, "kinetic_energy": "O 90%", "motion": "stretches Ge–O"}, {"frequency_cm-1": 810, "symmetry": "Bu (⊥ b)", "relative_intensity": 2, "raman_active": false, "kinetic_energy": "O 89%", "motion": "stretches Ge–O"}, {"frequency_cm-1": 811, "symmetry": "Ag", "relative_intensity": null, "raman_active": true, "kinetic_energy": "O 91%", "motion": "stretches Ge–O"}, {"frequency_cm-1": 824, "symmetry": "Bg", "relative_intensity": null, "raman_active": true, "kinetic_energy": "O 87%", "motion": "stretches Ge–O antisymmetrically"}, {"frequency_cm-1": 831, "symmetry": "Ag", "relative_intensity": null, "raman_active": true, "kinetic_energy": "O 92%", "motion": "stretches Ge–O"}, {"frequency_cm-1": 837, "symmetry": "Bu (⊥ b)", "relative_intensity": 2, "raman_active": false, "kinetic_energy": "O 92%", "motion": "stretches Ge–O"}, {"frequency_cm-1": 838, "symmetry": "Ag", "relative_intensity": null, "raman_active": true, "kinetic_energy": "O 95%", "motion": "stretches Ge–O symmetrically"}, {"frequency_cm-1": 843, "symmetry": "Bu (⊥ b)", "relative_intensity": 3, "raman_active": false, "kinetic_energy": "O 94%", "motion": "stretches Ge–O"}, {"frequency_cm-1": 852, "symmetry": "Ag", "relative_intensity": null, "raman_active": true, "kinetic_energy": "O 95%", "motion": "stretches Ge–O"}, {"frequency_cm-1": 853, "symmetry": "Bg", "relative_intensity": null, "raman_active": true, "kinetic_energy": "O 86%", "motion": "stretches Ge–O antisymmetrically"}, {"frequency_cm-1": 995, "symmetry": "Bu (⊥ b)", "relative_intensity": 23, "raman_active": false, "kinetic_energy": "O 93%", "motion": "stretches Ge–O"}, {"frequency_cm-1": 1000, "symmetry": "Ag", "relative_intensity": null, "raman_active": true, "kinetic_energy": "O 93%", "motion": "stretches Ge–O antisymmetrically"}]}, "structure": {"cell": {"a": 4.909, "b": 8.733, "c": 12.343, "beta": 95.83}, "sites": [["Cu", "4f", 0.0473, 0.0028, 0.1233], ["Sc", "4f", 0.0472, 0.5607, 0.3723], ["Ge", "2e", 0.3997, 0.25, 0.4856], ["Ge", "2e", 0.5048, 0.25, 0.7682], ["Ge", "2e", 0.6052, 0.25, 0.0071], ["Ge", "2e", 0.6698, 0.25, 0.2473], ["O", "2e", 0.209, 0.25, 0.6773], ["O", "2e", 0.3595, 0.25, 0.894], ["O", "2e", 0.44, 0.25, 0.1269], ["O", "2e", 0.4513, 0.25, 0.3475], ["O", "2e", 0.7111, 0.25, 0.5671], ["O", "4f", 0.1271, 0.585, 0.7495], ["O", "4f", 0.1944, 0.5848, 0.9958], ["O", "4f", 0.21, 0.0821, 0.4959], ["O", "4f", 0.2894, 0.5871, 0.2403]], "relaxed_in": "r²SCAN", "starting_structure": "a measured one from the Crystallography Open Database"}, "ground_state": {"method": "r²SCAN", "program": "dft", "energy_above_hull_meV_per_atom": 16, "magnetic_order": "antiferromagnetic"}, "notes_on_the_results": {"notes": ["The Born charges, as means over directions and each element's atoms, are 1.78 for Cu, 3.89 for Sc, 3.52 for Ge and −1.95 for O. A line's dipole needn't follow from the mean Born charges, since their principal values run from 1.16 to 2.27 for Cu, from 2.92 to 4.34 for Ge and from −3.67 to −0.97 for O.", "The remaining notes are on the crystal's structure and ground state.", "Without a U, the gap in r²SCAN of a compound with moments on an open d shell can be several times too narrow."]}, "run_times": {"this_property": ["r²SCAN finite-difference Γ-point phonons with their ground state (42 atoms, 36 k-points, spin-polarised): 51 min on 16 vCPUs (AMD EPYC).", "r²SCAN single point with Berry-phase polarisation, 73 runs (42 atoms, 72 k-points, spin-polarised): 47 s to 4.9 min each on 16 vCPUs, summing to 2.3 h.", "HSE06 single point (42 atoms, 8 k-points, spin-polarised): 2.9 min on 16 vCPUs (Intel Xeon).", "HSE06 DFPT permittivity and Born charges with their ground state (42 atoms, 8 k-points, further k-points of its own for the field's response, spin-polarised): 14 min on 32 vCPUs (Intel Xeon).", "Together these used 58 vCPU-hours."]}}